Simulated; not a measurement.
{"series": "Loss of CH2SiMe3 from M(CH2SiMe3)Cl3 as a radical, in the gas", "what_changes": "the central atom, M", "about": "These values are gathered from the members' own records, and the series may have further members that aren't given here. A pair of members is compared in the methods that have both. The methods disagree on it if two put it in opposite orders, each by more than any stated margin, and it's otherwise too close to tell if one is within that margin. Signs are counted likewise. A percentage is null where the mean size is within the margin. Agreement between methods doesn't show that they're right.", "quantities": [{"quantity": "the reaction's enthalpy at 298 K, in kJ/mol", "methods_and_checks": [{"for": ["Ti(CH2SiMe3)Cl3", "Zr(CH2SiMe3)Cl3", "Hf(CH2SiMe3)Cl3"], "about": "Single points, in Gaussian bases, on PBE0-D3(BJ) structures, with shared vibrational and spin–orbit terms. CCSD(T) is in a triple-zeta basis, with MP2's correction to quadruple zeta. A member may never have been made. The check that follows covers only the members that are marked as within it. On 30 measured transition metals' bond enthalpies (nearly all to F, Cl or methyl, and none of them to Zr or Hf), ωB97M-V is off by a mean of 18 kJ/mol (4.8%), and passes the marks that were set beforehand."}, {"for": ["Si(CH2SiMe3)Cl3", "Ge(CH2SiMe3)Cl3", "Sn(CH2SiMe3)Cl3"], "about": "Single points, in Gaussian bases, on PBE0-D3(BJ) structures, with shared vibrational and spin–orbit terms. CCSD(T) is in a triple-zeta basis, with MP2's correction to quadruple zeta. A member may never have been made. The check that follows covers only the members that are marked as within it. On 36 measured main-group bond enthalpies (nearly all to H, halogens or alkyls, and none of them to Ga or In), ωB97M-V is off by a mean of 10 kJ/mol (3.1%), and passes the marks that were set beforehand."}], "members": [{"member": "Ti(CH2SiMe3)Cl3", "note": "It's within the check. ωB97M-V's reaction energy is 25 kJ/mol below CCSD(T)'s 254 (both electronic), so the main value is unsure.", "ωB97M-V": 220.4, "PBE0-D3(BJ)": 228.6, "r²SCAN-D4": 240.5, "ωB97M(2)": 241.9, "CCSD(T)": 245.8}, {"member": "Zr(CH2SiMe3)Cl3", "ωB97M-V": 308.0, "PBE0-D3(BJ)": 305.0, "r²SCAN-D4": 293.6, "ωB97M(2)": 310.2, "CCSD(T)": 309.9}, {"member": "Hf(CH2SiMe3)Cl3", "ωB97M-V": 339.8, "PBE0-D3(BJ)": 332.0, "r²SCAN-D4": 319.4, "ωB97M(2)": 343.5, "CCSD(T)": 337.5}, {"member": "Si(CH2SiMe3)Cl3", "note": "It's within the check.", "ωB97M-V": 404.9, "PBE0-D3(BJ)": 383.8, "r²SCAN-D4": 363.2, "ωB97M(2)": 405.7, "CCSD(T)": 397.4}, {"member": "Ge(CH2SiMe3)Cl3", "note": "It's within the check.", "ωB97M-V": 333.5, "PBE0-D3(BJ)": 324.6, "r²SCAN-D4": 304.0, "ωB97M(2)": 345.1, "CCSD(T)": 343.7}, {"member": "Sn(CH2SiMe3)Cl3", "note": "It's within the check.", "ωB97M-V": 295.3, "PBE0-D3(BJ)": 284.6, "r²SCAN-D4": 264.0, "ωB97M(2)": 303.6, "CCSD(T)": 300.4}], "agreement": {"margin": 4.0, "all methods": {"on_each_member's_sign": {"agree": 6, "disagree": 0}, "on_each_pair's_order": {"agree": 14, "disagree": 1}}, "PBE0-D3(BJ) against ωB97M-V": {"on_each_member's_sign": {"agree": 6, "disagree": 0}, "on_each_pair's_order": {"agree": 15, "disagree": 0}, "mean_difference": -7.22, "mean_absolute_difference_as_percent_of_the_mean_size": 3.1, "mean_absolute_difference_in_changes_between_members_as_percent_of_their_mean_size": 15.8}, "r²SCAN-D4 against ωB97M-V": {"on_each_member's_sign": {"agree": 6, "disagree": 0}, "on_each_pair's_order": {"agree": 15, "disagree": 0}, "mean_difference": -19.5, "mean_absolute_difference_as_percent_of_the_mean_size": 8.3, "mean_absolute_difference_in_changes_between_members_as_percent_of_their_mean_size": 34.1}, "ωB97M(2) against ωB97M-V": {"on_each_member's_sign": {"agree": 6, "disagree": 0}, "on_each_pair's_order": {"agree": 14, "disagree": 0, "too_close_to_tell": 1}, "mean_difference": 8.02, "mean_absolute_difference_as_percent_of_the_mean_size": 2.5, "mean_absolute_difference_in_changes_between_members_as_percent_of_their_mean_size": 12.6}, "CCSD(T) against ωB97M-V": {"on_each_member's_sign": {"agree": 6, "disagree": 0}, "on_each_pair's_order": {"agree": 14, "disagree": 1}, "mean_difference": 5.47, "mean_absolute_difference_as_percent_of_the_mean_size": 2.8, "mean_absolute_difference_in_changes_between_members_as_percent_of_their_mean_size": 19.0}}}, {"quantity": "the length of the bond that breaks, in Å", "methods_and_checks": ["Relaxed in PBE0-D3(BJ), in the DFT code. On 33 measured gas-phase bond lengths, PBE0-D3(BJ) is off by a mean of 0.009 Å (0.5%), and passes the marks that were set beforehand."], "members": [{"member": "Ti(CH2SiMe3)Cl3", "PBE0-D3(BJ)": 1.994}, {"member": "Zr(CH2SiMe3)Cl3", "PBE0-D3(BJ)": 2.15}, {"member": "Hf(CH2SiMe3)Cl3", "PBE0-D3(BJ)": 2.142}, {"member": "Si(CH2SiMe3)Cl3", "PBE0-D3(BJ)": 1.83}, {"member": "Ge(CH2SiMe3)Cl3", "PBE0-D3(BJ)": 1.913}, {"member": "Sn(CH2SiMe3)Cl3", "PBE0-D3(BJ)": 2.111}]}]}